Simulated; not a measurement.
{"formula": "PdSO4", "space_group": "C2/c", "property": "point defect", "of": {"defect": "interstitial H"}, "method": {"name": "r²SCAN supercell at one k-point, searched from several starting structures in PBEsol, corrected for its size, and set against HSE06's band edges", "program": "VASP 6.6.1, with our DFT code for the band edges and the permittivity, and pydefect 0.10.1 for the correction", "known_error": "Hydrogen's levels were 0.07 eV from measured ones on average in eight semiconductors, though in wide gaps it came out deep where a shallow state is also seen; formation energies were 0.5 eV off for Schottky and Frenkel pairs, nearly all in halides, and a like calculation of neutral oxygen vacancies was 0.8 eV off."}, "notes": ["Charges from +1 to −1 were calculated, in a supercell of 48 atoms whose images lie 9.6 Å apart. There, at one mean-value k-point, away from Γ, VASP relaxed 14 defect structures with PBEsol, and then, with r²SCAN, the best at each charge that the defect held. A relaxation stops, often at its first step in the second functional, once it is predicted to gain under 4 meV more in the first or 8 meV in the second, and that gain is counted. One that runs out of steps may have up to 50 meV left. The size correction (after Kumagai and Oba) uses a static permittivity of 5.1 to 6.4 by axis.", "The remaining notes are on the crystal's structure and ground state.", "In our tests on compounds of Rh, Ir, Pd, Pt or Au with oxygen or a halogen, the gap in r²SCAN was typically 30 to 50% narrower than HSE06's, which may itself be too wide."], "caution": "Some of these results are doubtful; see the notes after them.", "structure": {"cell": {"a": 7.471, "b": 6.02, "c": 7.691, "beta": 99.67}, "sites": [["Pd", "4c", 0.25, 0.25, 0], ["S", "4e", 0, 0.0779, 0.25], ["O", "8f", 0.0135, 0.2173, 0.0932], ["O", "8f", 0.1682, 0.0577, 0.7856]], "relaxed_in": "r²SCAN", "starting_structure": "a calculated one from the Materials Project"}, "values": {"host_band_gap_eV": 3.15, "stable_charges": [1, 0, -1], "transition_levels": [{"charges": "+1/0", "above_valence_band_eV": 1.96, "below_conduction_band_eV": 1.2}, {"charges": "0/-1", "above_valence_band_eV": 2.68, "below_conduction_band_eV": 0.47}], "formation_energy_with_fermi_level_at_valence_band_top_eV": {"+1": -0.18, "0": 1.78, "-1": 4.46}, "formation_energy_with_fermi_level_in_mid_gap_eV": 1.4, "growth_for_these_energies": {"favours_the_defect": "most", "chemical_potentials_from_elements_at_0_K_eV": {"H": -1.02}, "in_equilibrium_with": ["elemental Pd", "solid Pd₄S from the Materials Project", "solid (H₃O)HSO₄ from the Materials Project"]}, "unpaired_electrons": {"+1": 0, "0": 1, "-1": 0}, "capture_of_a_carrier": {"charge_before": 0, "captures": "hole", "zero_phonon_line_eV": 1.96, "relaxation_energy_eV": 1.39, "mean_phonon_energy_meV": null, "huang_rhys_factor": null, "classical_barrier_to_nonradiative_capture_eV": null, "emission_peak_if_radiative_eV": null, "emission_width_at_300_K_eV": null}}, "ground_state": {"method": "r²SCAN", "program": "our DFT code", "energy_above_hull_meV_per_atom": 9, "magnetic_order": "none"}, "notes_on_the_results": {"notes": ["Aligned by the mean electrostatic potential, HSE06's valence-band top lies 1.03 eV below r²SCAN's, and its conduction-band bottom 0.70 eV above r²SCAN's, whose gap is 1.43 eV with the supercell's settings. Unless it is said below, a deep level stays put while those edges move, so its depth changes by that edge's shift.", "At a charge of +1, it has 1 O at 0.99 Å. At a charge of 0, with one unpaired electron and 69% of the atoms' spin on one Pd, it has 1 Pd at 1.50 Å. At a charge of −1, it has 1 Pd at 1.49 Å.", "From H₂ gas at 1000 K and 1 bar, whatever else that would form, H⁺ costs −0.49 eV with the Fermi level at the valence-band top.", "At a charge of 0 the defect can capture a hole from the valence-band top, which frees 1.96 eV. The atoms then rearrange, by 3.0 amu^½ Å in mass-weighted distance, and give 1.39 eV to phonons, so the emission peaks at 0.57 eV. Of that relaxation, 0.12 eV is the correction for the cell's size, mostly for the ions' polarisation beyond it. The motion and its forces are only those within the cell. An atom moves by 1.5 Å or more, so that distance is too long if a like site lies nearer. By the forces that set off that motion, the phonons' mean energy is 36 meV, and so the Huang–Rhys factor is 38. That makes the band 0.53 eV wide at half its height in the cold, and 0.68 eV at 300 K. The two states' parabolas cross 0.06 eV up, which is the classical barrier to capture without light. Any error in HSE06's gap passes into these energies. One pair of parabolas doesn't describe so long a move, so the phonons' energy, the Huang–Rhys factor and the barrier can't be trusted. By these energies so much of what the capture frees goes to phonons that it would hardly give light, so its peak and width are only for information. In our tests in GaN, this method's emission peaks were 0.15 to 0.9 eV too low.", "H₂ and O₂ are taken as no richer than at 1000 K and 1 bar, and all else is at 0 K. Steam and hydrogen's other gaseous compounds are counted only as solids at 0 K, so in a crystal that hydrogen reduces easily the true formation energy is higher. With the Fermi level less than 0.18 eV above the valence-band top its energy is below zero, so it would form until it had pushed the Fermi level back.", "The level (0/−1) lies inside r²SCAN's own conduction band, and would leave the gap if it moved with that edge to HSE06's. By this method, the last electron at a charge of −1 is bound hardly more deeply, if at all, than one that traps itself in the perfect crystal, which gains 0.50 eV with its self-interaction avoided. So it may belong or pass to the host, and that charge may not be stable. Only its likeliest places were calculated, so a lower one may have been missed. Only the nearest neighbours are listed, so longer bonds may be left out. In such a compound of Pd, HSE06's gap may be too wide as well as too narrow, and the levels' depths err with it. The edges' error also passes into the formation energies of charged states, and of those with a shallow or localised carrier.", "The remaining notes are on the crystal's structure and ground state.", "The crystal lies 9 meV per atom above another structure of this formula, one from OQMD in space group P4_2/m."]}, "run_times": {"this_property": ["Our DFT code, r²SCAN single point (12 atoms, 63 k-points): 6 s on 4 vCPUs (Intel Xeon Platinum 8488C).", "Our DFT code, HSE06 single point (12 atoms, 108 k-points): 41 s on 16 vCPUs (Intel Xeon).", "Our DFT code, r²SCAN single point with band energies (12 atoms, 108 k-points, bands at 4 k-points): 6 s on 4 vCPUs (AMD EPYC 9R45).", "Our DFT code, r²SCAN DFPT Γ-point phonons, permittivity and Born charges with their ground state (12 atoms, 147 k-points, further k-points of its own for the field's response): 6.8 min on 4 vCPUs (AMD EPYC 7R43).", "pydefect, finite-size charge corrections, 17 runs: 2 to 4 s each on 4 vCPUs (AMD EPYC), summing to 42 s.", "Its runs, timed or not, include those on the perfect crystal, and any on an element, but not those behind its hull of competing phases."]}}